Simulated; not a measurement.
{"formula": "MnAlGe", "space_group": "Pnma", "property": "orbital make-up of the electronic states", "method": {"name": "r²SCAN, with Löwdin's projections of the states", "program": "our DFT code", "known_error": "In our tests on 61 crystals, our DFT code and VASP agreed within 0.05 eV on a centre and 1 point on a share nine times in ten, but another choice of orbitals often changes a share by 10 to 60% of itself, and typically moves a centre by 0.1 eV, or by 0.3 for an early metal's d and 0.7 for a metal's p."}, "notes": ["Our DFT code projects the states on free atoms' orbitals, made orthogonal by Löwdin's method, and our own script averages over energy, so counts and shares are approximate.", "A shell's centre is the mean energy of the middle 80% of its filled states, over all its element's atoms, and its marks are the means around their 10% and 90% points. Its count includes its share of the bonds, so a formally empty shell has one too.", "Energies are from the Fermi level, and states are counted down to −12 eV, or −17 for Al 3p, Ge 4s and Ge 4p. A shell may have gaps between its marks, so its centre is a mean and needn't be a level. Weight in a distant band can pull a mark far out, and the centre too.", "Densities of states are of both spins, and are converged to about 5%, except beside narrow peaks and in dips. Those at the Fermi level are averaged over about 0.1 eV, so beside a steep edge they take in its tail.", "The rest of the states lies in shells that aren't named, such as most elements' outer s, or in no orbital, as between the atoms. Most metals' empty p shells aren't projected on, so their neighbours' counts and shares take in part of that weight.", "The remaining notes are on the crystal's structure and ground state.", "r²SCAN can give a metal moments that are too large, or that the real one lacks, and can choose the wrong order.", "r²SCAN's large moments on Mn made several metals' volumes over 5% too large in our tests."], "caution": "The crystal's structure or ground state is in some doubt; see the notes after the results.", "values": {"filled_shells": {"Mn 3d": {"electrons_per_atom": 5.8, "centre_eV": -2.59, "lower_mark_eV": -4.5, "upper_mark_eV": -0.8}, "Al 3p": {"electrons_per_atom": 2.2, "centre_eV": -4.84, "lower_mark_eV": -10.7, "upper_mark_eV": -1.0}, "Ge 4s": {"electrons_per_atom": 1.4, "centre_eV": -8.67, "lower_mark_eV": -12.0, "upper_mark_eV": -2.1}, "Ge 4p": {"electrons_per_atom": 2.9, "centre_eV": -4.24, "lower_mark_eV": -8.2, "upper_mark_eV": -1.1}}, "states_at_the_fermi_level_per_eV_per_atom": 0.37, "mean_states_per_eV_per_atom_in_ranges_from_the_fermi_level": {"−1.5 to 0 eV": 0.53, "−0.3 to 0 eV": 0.32, "0 to 0.3 eV": 0.36, "0 to 1.5 eV": 0.46}, "shares_at_the_fermi_level_percent": {"Mn 3d": 56, "Al 3p": 15, "Ge 4p": 14, "Ge 4s": 4, "the rest": 11}, "states_at_the_fermi_level_per_eV_per_atom_of_its_element": {"Mn 3d": 0.62, "Al 3p": 0.17, "Ge 4s": 0.042, "Ge 4p": 0.16}}, "structure": {"cell": {"a": 5.808, "b": 3.643, "c": 8.214}, "sites": [["Mn", "4c", 0.1203, 0.25, 0.2448], ["Al", "4c", 0.1298, 0.25, 0.5813], ["Ge", "4c", 0.1421, 0.25, 0.9018]], "relaxed_in": "r²SCAN", "starting_structure": "a calculated one from the Alexandria database"}, "ground_state": {"method": "r²SCAN", "program": "our DFT code", "energy_above_hull_meV_per_atom": 136, "magnetic_order": "antiferromagnetic"}, "notes_on_the_results": {"notes": ["Within 1.5 eV of the Fermi level the density of states, per eV and atom and averaged over about 0.1 eV, is highest (0.79) at the upper end of that range. Within 1.5 eV of the Fermi level it is lowest (0.30) at −0.20 eV.", "The remaining notes are on the crystal's structure and ground state.", "Another structure of this formula, a measured one (COD 9008318) in space group P4/nmm, lies 117 meV per atom below the crystal."]}, "run_times": {"this_property": ["Our DFT code, r²SCAN single point with density of states (12 atoms, 300 k-points, 1,728-point k-mesh for the density of states, spin-polarised): 2.0 min on 16 vCPUs (AMD EPYC)."]}}